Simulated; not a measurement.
{"formula": "CaMgNi2Ge2", "space_group": "P-3m1", "property": "electric field gradients and quadrupole couplings", "method": {"name": "r²SCAN", "program": "our DFT code", "known_error": "In our tests on 74 crystals, 83 quadrupole couplings of various elements lay typically 10% from the measured ones, and within 25% four times in five, though small ones can be far off."}, "notes": ["The gradients are for atoms at rest. Vzz is the tensor's principal value of largest size. A coupling is the size of eQVzz/h, for the isotope's tabulated quadrupole moment Q (Stone, IAEA, INDC(NDS)-0833, 2021).", "The gradient at Ni is less sure than the known error says. In our repeats of gradients over 0.3 × 10²¹ V/m² that passed our other checks, our DFT code's and VASP's sizes differed by over a quarter at 17 of 48 sites of Ni and 12 of 44 of Ir, against 4% of all others."], "caution": "Some of these results are doubtful; see the notes after them.", "structure": {"cell": {"a": 4.136, "c": 6.885}, "sites": [["Ca", "1a", 0, 0, 0], ["Mg", "1b", 0, 0, 0.5], ["Ni", "2d", "1/3", "2/3", 0.3511], ["Ge", "2d", "1/3", "2/3", 0.7111]], "relaxed_in": "r²SCAN", "starting_structure": "a calculated one from the Alexandria database"}, "values": {"sites": {"Ca": {"Vzz_1e21_V_per_m2": -0.89, "asymmetry": 0.0, "isotope": "43Ca", "quadrupole_coupling_size_MHz": 0.883, "highest_NQR_line_MHz": 0.189}, "Mg": {"Vzz_1e21_V_per_m2": 1.46, "asymmetry": 0.0, "Vzz_axis": "along c", "isotope": "25Mg", "quadrupole_coupling_size_MHz": 7.0, "highest_NQR_line_MHz": 2.1}, "Ni": {"Vzz_1e21_V_per_m2": 2.04, "asymmetry": 0.0, "isotope": "61Ni", "quadrupole_coupling_size_MHz": 8.0, "highest_NQR_line_MHz": 4.0}, "Ge": {"Vzz_1e21_V_per_m2": 3.24, "asymmetry": 0.0, "isotope": "73Ge", "quadrupole_coupling_size_MHz": 15.4, "highest_NQR_line_MHz": 2.56}}}, "ground_state": {"method": "r²SCAN", "program": "our DFT code", "energy_above_hull_meV_per_atom": 19, "magnetic_order": "none"}, "notes_on_the_results": {"notes": ["At Ca, Ni and Ge, a coarser mesh of k-points may change the gradient by up to a quarter, or by 0.04 × 10²¹ V/m² where it is small."]}, "run_times": {"this_property": ["Our DFT code, r²SCAN single point with electric field gradients (6 atoms, 4,356 k-points): 17 s on 16 vCPUs (AMD EPYC).", "Our DFT code, r²SCAN single point with electric field gradients (6 atoms, 2,250 k-points): 27 s on 4 vCPUs (AMD EPYC).", "Together these used 6.3 vCPU-minutes."]}}